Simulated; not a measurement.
{"material": "amorphous Al₀.₅Ti₀.₅O₁.₅N₀.₁₇ on monolayer WSe₂", "family": "amorphous insulators on monolayer channels", "design": {"channel": "WSe2", "host": "Al", "guest": "Ti", "share": 0.5, "nitrogen": 0.1}, "what": "one periodic stack of amorphous Al₀.₅Ti₀.₅O₁.₅N₀.₁₇ and monolayer WSe₂, with two interfaces", "formula": "Al25Ti25W12H8N9O78Se24", "method": "A stack is periodic, with one perfect trigonal prismatic sheet of 12 formula units between the two faces of a film of the insulator. The film was melted and quenched alone by the learned potential PET-MAD, with every mass set to 25 u, and four hydrogens on each face, which extra anions balance (two H₂O in an oxide). Restraints kept it within 21 Å, the anions apart, and each hydrogen on an anion near its face. That potential, with D3's dispersion, laid the sheet on the film and set the stack's height. Then r²SCAN+rVV10 relaxed its atoms for up to about eight steps at Γ, and r²SCAN at one other k-point lined up the sheet and the film's middle by the potentials at their atoms. The insulator's edges are medians over 6 cells of the glass alone, which PET-MAD quenched and r²SCAN relaxed. They are from PBE0 with 1/ε∞ of exact exchange, in one snapshot of PET-MAD's zero-point and 300 K vibrations. The sheet is cut from the 2H crystal, as r²SCAN+rVV10 relaxes that. Its edges are the free sheet's in HSE06, each moved as spin–orbit coupling moves r²SCAN's. The code is our DFT code, but for the crystal, the spin–orbit shifts and the glass's ε∞, which are VASP's.", "check_against_measurements": {"summary": "This method failed its check, against 20 barriers for holes by photoemission on MoS₂ and WS₂ of one or more layers. A change of insulator was 1.31 eV off (root mean square), where 0.5 was allowed and predicting no change gives 1.28. The values were 1.0 eV off, and the worst, one each of TiO₂ and ZnO, 2.5 eV. Three changes of channel on silica were 0.95 eV off, against 0.57. Six conduction edges by internal photoemission were from 0.4 eV too low to 1.4 eV too high. These figures are from before hydrogen was tethered to the anions in the melt. The channel's gap, which the barrier for electrons subtracts, is unchecked, as are the density, the permittivity and the bonds.", "properties": {}}, "caveats": ["The barriers rest on the dipoles of the film's faces, which the potential and the assumed amount of hydrogen set, and the standard errors leave that out. The potential feels no long-range field, and nothing keeps a film unpolarised. So a stack's barriers are for the film's middle, between faces whose own can differ by 2 eV. An insulator that is grown on a sheet may meet it quite differently, and its screening of the sheet's gap isn't included.", "A stack has a gap if r²SCAN gives it over 0.3 eV at its one k-point. The others are averaged in, and the mean is unsound if they are the majority.", "By our own rule, a cell is partly crystallised if its cations' strongest Bragg peak is over half a perfect crystal's. Glassy ones have 0.15 to 0.4 of it, and some lie between.", "The hybrid's gaps of these glasses can miss those of real films by about 2 eV either way. Silica's is 9.9 eV against a measured 8.9 (Afanas'ev and Stesmans, 2000).", "The quick quench leaves defects in some films, such as molecules of water, or silicon with under four anions."], "this_stack": {"electron_barrier_ev": 0.328, "hole_barrier_ev": 2.785, "r2scan_gap_at_one_k_point_ev": 0.951}, "mean_of_all_stacks": {"electron_barrier_ev": 0.276, "hole_barrier_ev": 2.832, "percent_with_a_gap": 100.0}, "partly_crystallised": false, "strongest_bragg_peak_of_the_cations": 0.302, "closest_pair_across_without_hydrogen": {"atoms": "Se–O", "angstrom": 2.85}, "hydrogens_on_no_anion": 0, "oxygens_with_two_or_more_hydrogens": 0, "quench_ps": 14.7, "structure_from_learned_potential": {"lattice_angstrom": [[11.424, 0.0, 0.0], [-5.712, 9.894, 0.0], [0.0, 0.0, 25.315]], "sites_fractional": [["W", 0.155, 0.6805, 0.0608], ["Se", 0.8222, 0.3469, 0.995], ["Se", 0.8235, 0.3489, 0.126], ["W", 0.3229, 0.0144, 0.0615], ["Se", 0.9892, 0.6809, 0.9944], ["Se", 0.9883, 0.6822, 0.1251], ["W", 0.1556, 0.1818, 0.0609], ["Se", 0.8204, 0.8463, 0.9944], ["Se", 0.8219, 0.8472, 0.1263], ["W", 0.3225, 0.5136, 0.0609], ["Se", 0.9891, 0.1808, 0.9947], ["Se", 0.9883, 0.1803, 0.1261], ["W", 0.4901, 0.8473, 0.0615], ["Se", 0.1563, 0.5142, 0.9949], ["Se", 0.1552, 0.5145, 0.126], ["W", 0.4886, 0.3473, 0.0612], ["Se", 0.1552, 0.0151, 0.9962], ["Se", 0.1544, 0.0134, 0.1264], ["W", 0.655, 0.6804, 0.0608], ["Se", 0.3228, 0.3475, 0.9952], ["Se", 0.3218, 0.3474, 0.1269], ["W", 0.8219, 0.0135, 0.0603], ["Se", 0.4888, 0.681, 0.9955], ["Se", 0.4886, 0.6799, 0.127], ["W", 0.6557, 0.1805, 0.0609], ["Se", 0.3236, 0.8468, 0.9966], ["Se", 0.3213, 0.8465, 0.1269], ["W", 0.822, 0.5146, 0.0602], ["Se", 0.4888, 0.1804, 0.9956], ["Se", 0.4894, 0.1807, 0.127], ["W", 0.9871, 0.8472, 0.0601], ["Se", 0.6544, 0.5135, 0.995], ["Se", 0.6565, 0.5145, 0.1266], ["W", 0.9894, 0.3472, 0.0605], ["Se", 0.6549, 0.0134, 0.9948], ["Se", 0.6567, 0.0146, 0.1268], ["Ti", 0.651, 0.8775, 0.4966], ["O", 0.5982, 0.0795, 0.405], ["O", 0.2922, 0.5838, 0.5816], ["O", 0.0118, 0.7062, 0.3277], ["Ti", 0.5963, 0.1282, 0.587], ["Ti", 0.8169, 0.6483, 0.768], ["Al", 0.8761, 0.1951, 0.3582], ["O", 0.3779, 0.2682, 0.5492], ["O", 0.788, 0.0138, 0.359], ["O", 0.8664, 0.5217, 0.7735], ["O", 0.1827, 0.6745, 0.7146], ["O", 0.4019, 0.8227, 0.6411], ["O", 0.7976, 0.5272, 0.4077], ["O", 0.4194, 0.7871, 0.8743], ["O", 0.0022, 0.593, 0.2243], ["Ti", 0.0236, 0.2231, 0.4756], ["Al", 0.3322, 0.1027, 0.8425], ["Ti", 0.7606, 0.4494, 0.5376], ["O", 0.4308, 0.0249, 0.8242], ["O", 0.9886, 0.76, 0.7278], ["O", 0.7233, 0.639, 0.7017], ["O", 0.5422, 0.5076, 0.4009], ["O", 0.4511, 0.3517, 0.2642], ["O", 0.4621, 0.0957, 0.6326], ["Ti", 0.8474, 0.3812, 0.6487], ["N", 0.5523, 0.7427, 0.3236], ["N", 0.7351, 0.3116, 0.5843], ["Al", 0.6728, 0.5008, 0.6574], ["Al", 0.5451, 0.5664, 0.7312], ["Al", 0.5138, 0.7566, 0.8255], ["O", 0.4744, 0.9623, 0.7237], ["Ti", 0.9496, 0.6768, 0.3924], ["Al", 0.1028, 0.6813, 0.2772], ["O", 0.0858, 0.1585, 0.5298], ["Ti", 0.6998, 0.3697, 0.7616], ["Ti", 0.616, 0.685, 0.3804], ["O", 0.9068, 0.2599, 0.4235], ["Al", 0.6542, 0.1487, 0.4695], ["O", 0.7895, 0.7507, 0.365], ["O", 0.7446, 0.5681, 0.5925], ["O", 0.1194, 0.2368, 0.7448], ["O", 0.9711, 0.3332, 0.6747], ["O", 0.7797, 0.845, 0.6119], ["O", 0.9266, 0.7623, 0.8254], ["O", 0.6326, 0.9387, 0.8053], ["Al", 0.1176, 0.4088, 0.2817], ["O", 0.6692, 0.9032, 0.6988], ["O", 0.4985, 0.4455, 0.67], ["O", 0.5536, 0.9993, 0.3049], ["Ti", 0.3558, 0.6403, 0.3225], ["O", 0.1599, 0.2659, 0.4254], ["O", 0.2528, 0.8297, 0.264], ["O", 0.7296, 0.0616, 0.4965], ["O", 0.1993, 0.046, 0.6008], ["N", 0.1635, 0.0361, 0.8136], ["Ti", 0.251, 0.6648, 0.4148], ["Ti", 0.4729, 0.4393, 0.8314], ["O", 0.1652, 0.8264, 0.6416], ["O", 0.0458, 0.2108, 0.8373], ["O", 0.6032, 0.8128, 0.4249], ["Al", 0.3875, 0.1607, 0.4991], ["O", 0.7797, 0.2494, 0.3237], ["Al", 0.0607, 0.6918, 0.6824], ["Ti", 0.351, 0.4109, 0.4164], ["Al", 0.7729, 0.9795, 0.6425], ["O", 0.2214, 0.3186, 0.6262], ["Al", 0.5628, 0.0409, 0.7838], ["O", 0.5276, 0.6242, 0.8659], ["O", 0.5177, 0.1197, 0.5138], ["O", 0.5165, 0.8257, 0.5397], ["O", 0.3846, 0.454, 0.7703], ["Al", 0.3564, 0.7643, 0.5725], ["O", 0.0524, 0.0366, 0.3448], ["O", 0.2946, 0.67, 0.4811], ["N", 0.7056, 0.3717, 0.688], ["O", 0.9451, 0.0889, 0.655], ["O", 0.152, 0.4998, 0.8047], ["Ti", 0.392, 0.4984, 0.6289], ["O", 0.0442, 0.2727, 0.3287], ["O", 0.928, 0.5377, 0.5135], ["N", 0.9986, 0.845, 0.4286], ["O", 0.3504, 0.4602, 0.488], ["O", 0.2959, 0.4736, 0.273], ["Al", 0.6268, 0.411, 0.4277], ["O", 0.2518, 0.9722, 0.7277], ["O", 0.2971, 0.3973, 0.8628], ["Al", 0.0484, 0.0932, 0.7909], ["O", 0.4403, 0.2733, 0.8516], ["N", 0.066, 0.3975, 0.4984], ["O", 0.1594, 0.5708, 0.3049], ["Al", 0.7304, 0.8953, 0.7628], ["N", 0.321, 0.5484, 0.3868], ["Ti", 0.0441, 0.9564, 0.4867], ["O", 0.4456, 0.2939, 0.4517], ["O", 0.4539, 0.6303, 0.6827], ["O", 0.6388, 0.4813, 0.4974], ["O", 0.3967, 0.7257, 0.7712], ["N", 0.6268, 0.4862, 0.7849], ["Ti", 0.5917, 0.9078, 0.3575], ["Ti", 0.2053, 0.3808, 0.8048], ["O", 0.0596, 0.5895, 0.4167], ["Al", 0.2197, 0.6598, 0.778], ["Ti", 0.1217, 0.8765, 0.7787], ["O", 0.9495, 0.5582, 0.6424], ["O", 0.7482, 0.79, 0.5089], ["Al", 0.4735, 0.4306, 0.5204], ["Al", 0.433, 0.2634, 0.3223], ["Ti", 0.4737, 0.7999, 0.702], ["O", 0.6778, 0.2109, 0.7828], ["O", 0.3129, 0.2924, 0.3524], ["Al", 0.2429, 0.5192, 0.5175], ["Al", 0.1385, 0.2055, 0.3588], ["O", 0.5808, 0.3135, 0.3624], ["Ti", 0.6074, 0.1698, 0.3441], ["O", 0.4986, 0.5378, 0.5747], ["O", 0.7354, 0.3273, 0.4682], ["Al", 0.1631, 0.8888, 0.5784], ["O", 0.2233, 0.0319, 0.4866], ["Al", 0.3368, 0.8716, 0.8602], ["O", 0.2721, 0.8442, 0.5499], ["Ti", 0.066, 0.249, 0.6763], ["O", 0.6218, 0.7209, 0.7757], ["O", 0.2896, 0.9779, 0.898], ["N", 0.3622, 0.7987, 0.3623], ["Ti", 0.9455, 0.4346, 0.4595], ["Ti", 0.9175, 0.9281, 0.3873], ["Al", 0.3688, 0.9271, 0.3095], ["Ti", 0.3397, 0.952, 0.6729], ["O", 0.9957, 0.835, 0.5476], ["Al", 0.2134, 0.1917, 0.5794], ["O", 0.9411, 0.0294, 0.4489], ["O", 0.4091, 0.0988, 0.318], ["Ti", 0.8095, 0.7494, 0.5676], ["O", 0.194, 0.7786, 0.8174], ["O", 0.0108, 0.3508, 0.2282], ["O", 0.8987, 0.9639, 0.7686], ["O", 0.6906, 0.0548, 0.6113], ["H", 0.5099, 0.3621, 0.2354], ["H", 0.9812, 0.5002, 0.2212], ["H", 0.3496, 0.4293, 0.2661], ["H", 0.9246, 0.271, 0.2336], ["H", 0.2111, 0.9517, 0.9197], ["H", 0.4688, 0.6071, 0.896], ["H", 0.938, 0.7077, 0.8518], ["H", 0.0576, 0.2039, 0.8746]]}, "structure_after_r2scan": {"lattice_angstrom": [[11.424, 0.0, 0.0], [-5.712, 9.894, 0.0], [0.0, 0.0, 25.315]], "sites_fractional": [["W", 0.1319, 0.6742, 0.062], ["Se", 0.7995, 0.3412, 0.996], ["Se", 0.8005, 0.3425, 0.128], ["W", 0.2999, 0.0076, 0.0624], ["Se", 0.966, 0.6746, 0.9953], ["Se", 0.9656, 0.6766, 0.1273], ["W", 0.1331, 0.1757, 0.062], ["Se", 0.7977, 0.8405, 0.9952], ["Se", 0.7994, 0.8416, 0.1277], ["W", 0.2993, 0.5076, 0.062], ["Se", 0.9664, 0.1752, 0.9957], ["Se", 0.9653, 0.1738, 0.1274], ["W", 0.4666, 0.8411, 0.0624], ["Se", 0.1331, 0.5081, 0.9957], ["Se", 0.1334, 0.509, 0.1277], ["W", 0.4657, 0.341, 0.0625], ["Se", 0.1324, 0.0085, 0.9968], ["Se", 0.1317, 0.0073, 0.1277], ["W", 0.6326, 0.6745, 0.062], ["Se", 0.3002, 0.3415, 0.996], ["Se", 0.2987, 0.3413, 0.1284], ["W", 0.7989, 0.0075, 0.0614], ["Se", 0.4659, 0.6744, 0.9964], ["Se", 0.466, 0.6741, 0.1283], ["W", 0.6332, 0.175, 0.0623], ["Se", 0.2999, 0.8396, 0.9972], ["Se", 0.2988, 0.8402, 0.1284], ["W", 0.7999, 0.5086, 0.0618], ["Se", 0.4666, 0.175, 0.9966], ["Se", 0.4662, 0.1742, 0.1285], ["W", 0.9644, 0.8408, 0.0612], ["Se", 0.6318, 0.5071, 0.996], ["Se", 0.6335, 0.5082, 0.1281], ["W", 0.9667, 0.3418, 0.0619], ["Se", 0.6318, 0.008, 0.9958], ["Se", 0.6335, 0.0081, 0.1281], ["Ti", 0.654, 0.8747, 0.4967], ["O", 0.6016, 0.077, 0.4036], ["O", 0.297, 0.5869, 0.5795], ["O", 0.0242, 0.7131, 0.3282], ["Ti", 0.6019, 0.1266, 0.5854], ["Ti", 0.8227, 0.6527, 0.7673], ["Al", 0.8817, 0.191, 0.3595], ["O", 0.384, 0.2723, 0.5481], ["O", 0.7952, 0.01, 0.3607], ["O", 0.8735, 0.5271, 0.772], ["O", 0.1808, 0.6789, 0.717], ["O", 0.4067, 0.823, 0.6432], ["O", 0.8047, 0.5216, 0.4071], ["O", 0.423, 0.7919, 0.874], ["O", 0.0035, 0.5866, 0.2276], ["Ti", 0.0344, 0.2292, 0.4752], ["Al", 0.3374, 0.1076, 0.8426], ["Ti", 0.7639, 0.4471, 0.5367], ["O", 0.4336, 0.0277, 0.8242], ["O", 0.9928, 0.7685, 0.7266], ["O", 0.7282, 0.6435, 0.7008], ["O", 0.5526, 0.5047, 0.4], ["O", 0.4562, 0.3511, 0.263], ["O", 0.4704, 0.0969, 0.6311], ["Ti", 0.8531, 0.3861, 0.6484], ["N", 0.5621, 0.7404, 0.3226], ["N", 0.7413, 0.3115, 0.5834], ["Al", 0.6784, 0.5054, 0.6569], ["Al", 0.5506, 0.57, 0.731], ["Al", 0.5172, 0.7607, 0.8258], ["O", 0.4829, 0.9674, 0.7235], ["Ti", 0.9515, 0.6778, 0.391], ["Al", 0.1103, 0.6786, 0.2781], ["O", 0.0932, 0.1667, 0.5307], ["Ti", 0.7064, 0.3754, 0.7616], ["Ti", 0.6219, 0.6814, 0.3808], ["O", 0.9103, 0.2579, 0.4245], ["Al", 0.6549, 0.1458, 0.4679], ["O", 0.7969, 0.747, 0.3663], ["O", 0.7478, 0.5673, 0.5913], ["O", 0.1255, 0.2422, 0.7442], ["O", 0.9756, 0.3367, 0.675], ["O", 0.7859, 0.8452, 0.6123], ["O", 0.9293, 0.7675, 0.8243], ["O", 0.6359, 0.9419, 0.8044], ["Al", 0.1195, 0.4059, 0.2832], ["O", 0.6773, 0.9084, 0.6984], ["O", 0.5032, 0.448, 0.6699], ["O", 0.5622, 0.9965, 0.3037], ["Ti", 0.3674, 0.633, 0.3195], ["O", 0.1703, 0.2653, 0.4254], ["O", 0.262, 0.8227, 0.2629], ["O", 0.727, 0.0567, 0.4958], ["O", 0.2071, 0.0503, 0.601], ["N", 0.1695, 0.0403, 0.8115], ["Ti", 0.2556, 0.659, 0.4094], ["Ti", 0.4773, 0.4443, 0.8321], ["O", 0.1718, 0.8296, 0.6411], ["O", 0.0527, 0.2148, 0.8373], ["O", 0.6086, 0.8083, 0.4247], ["Al", 0.391, 0.1617, 0.4985], ["O", 0.7876, 0.2463, 0.3244], ["Al", 0.0639, 0.6976, 0.6821], ["Ti", 0.3621, 0.4049, 0.4163], ["Al", 0.78, 0.9809, 0.642], ["O", 0.2275, 0.3225, 0.6264], ["Al", 0.5669, 0.0456, 0.7844], ["O", 0.5355, 0.6319, 0.8654], ["O", 0.5215, 0.1209, 0.5131], ["O", 0.5211, 0.8202, 0.5409], ["O", 0.3905, 0.4589, 0.7701], ["Al", 0.3639, 0.7672, 0.5751], ["O", 0.0573, 0.0348, 0.346], ["O", 0.3064, 0.6732, 0.4747], ["N", 0.7108, 0.3759, 0.6875], ["O", 0.9523, 0.0931, 0.6541], ["O", 0.1575, 0.504, 0.8056], ["Ti", 0.3982, 0.5023, 0.6296], ["O", 0.0503, 0.2708, 0.3306], ["O", 0.9312, 0.5351, 0.5122], ["N", 0.001, 0.8429, 0.4297], ["O", 0.3612, 0.4642, 0.4869], ["O", 0.297, 0.4679, 0.2716], ["Al", 0.6331, 0.405, 0.427], ["O", 0.26, 0.9743, 0.7275], ["O", 0.3044, 0.4024, 0.8625], ["Al", 0.0537, 0.0983, 0.7903], ["O", 0.446, 0.2788, 0.8502], ["N", 0.0781, 0.4065, 0.4937], ["O", 0.1663, 0.5688, 0.3086], ["Al", 0.7357, 0.8994, 0.7628], ["N", 0.3347, 0.5451, 0.3841], ["Ti", 0.0458, 0.9547, 0.4866], ["O", 0.4478, 0.2888, 0.4484], ["O", 0.4587, 0.6332, 0.6828], ["O", 0.6402, 0.4781, 0.4965], ["O", 0.3988, 0.7277, 0.7713], ["N", 0.6333, 0.4913, 0.7838], ["Ti", 0.5921, 0.9013, 0.3569], ["Ti", 0.2116, 0.3857, 0.8046], ["O", 0.0645, 0.5927, 0.4158], ["Al", 0.2225, 0.6643, 0.7796], ["Ti", 0.1278, 0.8803, 0.7781], ["O", 0.9528, 0.5634, 0.6421], ["O", 0.7601, 0.7952, 0.5084], ["Al", 0.4812, 0.4375, 0.5226], ["Al", 0.4394, 0.2604, 0.3201], ["Ti", 0.4827, 0.8045, 0.7044], ["O", 0.6819, 0.2155, 0.7831], ["O", 0.32, 0.2892, 0.3512], ["Al", 0.2544, 0.5273, 0.5144], ["Al", 0.1465, 0.2044, 0.3589], ["O", 0.5863, 0.31, 0.3609], ["Ti", 0.6143, 0.1675, 0.3422], ["O", 0.5075, 0.5463, 0.5755], ["O", 0.7351, 0.3246, 0.4667], ["Al", 0.1723, 0.8941, 0.5777], ["O", 0.226, 0.0316, 0.4882], ["Al", 0.3399, 0.8772, 0.8624], ["O", 0.2826, 0.8481, 0.5506], ["Ti", 0.0716, 0.2531, 0.6758], ["O", 0.6233, 0.7253, 0.774], ["O", 0.2926, 0.9858, 0.8983], ["N", 0.3756, 0.798, 0.3607], ["Ti", 0.9498, 0.4376, 0.4568], ["Ti", 0.9194, 0.9299, 0.3871], ["Al", 0.3778, 0.9251, 0.3072], ["Ti", 0.3459, 0.9536, 0.6724], ["O", 0.0024, 0.8357, 0.5486], ["Al", 0.22, 0.1957, 0.5796], ["O", 0.9489, 0.0316, 0.4489], ["O", 0.4162, 0.0959, 0.316], ["Ti", 0.8166, 0.7505, 0.5677], ["O", 0.1982, 0.7834, 0.8188], ["O", 0.0108, 0.3475, 0.2305], ["O", 0.9037, 0.9706, 0.7683], ["O", 0.6972, 0.0534, 0.6096], ["H", 0.5127, 0.3639, 0.233], ["H", 0.9843, 0.4946, 0.2231], ["H", 0.3501, 0.4228, 0.264], ["H", 0.9232, 0.2695, 0.2357], ["H", 0.2145, 0.961, 0.9203], ["H", 0.4846, 0.6194, 0.8977], ["H", 0.9374, 0.7228, 0.8553], ["H", 0.0606, 0.2079, 0.8749]]}, "definitions": "The barrier for holes is the channel's valence edge less the insulator's, and that for electrons is the insulator's conduction edge less the channel's. By our own rule, the glass's valence edge passes over one filled level for every 20 anions, which in oxides usually puts it 0.2 to 0.7 eV under the highest, and with nitrogen can put it further. Its conduction edge passes over up to as many empty levels that are spread over fewer than ten atoms.", "run_times": ["r²SCAN and HSE06 on the channel in our DFT code, 2 runs (3 to 12 atoms): 24 to 45 s each on 16 vCPUs (AMD EPYC, Intel Xeon).", "melt, quench and vibrations of the glass with PET-MAD, 6 runs (112 atoms): 2,227 to 2,305 s each on 4 vCPUs (AMD EPYC).", "r²SCAN relaxation of the glass in our DFT code, 6 runs (112 atoms): 220 to 938 s each on 16 vCPUs (AMD EPYC).", "levels of the glass in our DFT code, once with HSE06 and twice with dielectric-dependent PBE0, 6 runs (112 atoms): 280 to 652 s each on 16 vCPUs (AMD EPYC).", "melt and quench of the film with PET-MAD, 16 runs (145 atoms): 2,297 to 2,906 s each on 4 vCPUs (AMD EPYC, Intel Xeon).", "relaxation of the sheet on the film with PET-MAD and D3, 16 runs (181 atoms): 449 to 1,106 s each on 4 vCPUs (AMD EPYC, Intel Xeon).", "r²SCAN+rVV10 relaxation of the stack in our DFT code, 16 runs (181 atoms): 94 to 203 s each on 16 vCPUs (AMD EPYC, Intel Xeon)."]}